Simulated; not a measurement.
{"formula": "AgCd2GaS4", "space_group": "Pmn2_1", "property": "an insulator's gap by self-consistent GW, with excitons in the screening", "method": {"name": "QSGW with the vertex, starting from the crystal as relaxed in r²SCAN", "program": "VASP 6.6.1; our DFT code", "as_run": ["QSGW with the vertex, by VASP on top of our DFT code's G₀W₀, on the structure that r²SCAN relaxed in our DFT code, without spin–orbit coupling or phonons. Starting from HSE06, the levels and orbitals are iterated in both G and the screening, first plainly and then with the attraction between electrons and holes in the screening."], "by_quantity": ["band gap, least direct gap: QSGW with the vertex"], "in_general": "Quasiparticle self-consistent GW, with a vertex that adds the attraction between electrons and holes to its screening, and so removes most of plain QSGW's excess. A like method missed measured gaps by 0.3 eV on average over 101 crystals (Großmann and colleagues, 2025). Spin–orbit coupling and phonons, which both narrow gaps, are left out. Our DFT code calculates the first step and VASP the further cycles. Our own scripts extrapolate the first step in plane waves and k-points, add the cycles' change, corrected for their coarse mesh, and interpolate onto denser bands.", "caveats": ["The vertex's step is from 4 k-points, with 72 filled bands and 34 empty ones. The numerical error is about ±0.25 eV, its largest part from the vertex's bands and cycles."]}, "notes": ["QSGW with the vertex, by VASP on top of our DFT code's G₀W₀, on the structure that r²SCAN relaxed in our DFT code, without spin–orbit coupling or phonons. Starting from HSE06, the levels and orbitals are iterated in both G and the screening, first plainly and then with the attraction between electrons and holes in the screening.", "The attraction between electrons and holes makes the electrons screen more strongly, and that is what narrows the gap."], "values": {"band_gap_by_QSGW_with_the_vertex_in_eV": 2.73, "least_direct_gap_by_QSGW_with_the_vertex_in_eV": 2.73}, "structure": {"cell": {"a": 8.178, "b": 6.926, "c": 6.631}, "sites": [["Ag", "2a", 0, 0.1596, 0], ["Cd", "4b", 0.2472, 0.3239, 0.496], ["Ga", "2a", 0, 0.8228, 0.4998], ["S", "2a", 0, 0.1338, 0.6146], ["S", "2a", 0, 0.8201, 0.1557], ["S", "4b", 0.2324, 0.6749, 0.6125]], "relaxed_in": "r²SCAN", "starting_structure": "a measured one from the Crystallography Open Database"}, "notes_on_the_results": {"notes": ["Band gap by QSGW with the vertex: 2.73 eV, direct, at Γ.", "Between the two edge states HSE06 gives a gap of 2.23 eV, one step of GW from it gives 2.68, QSGW gives 3.01 and QSGW with the vertex gives 2.73."], "on_the_method": {"uncertainty_of_the_calculation": {"band gap": "0.25 eV"}}}, "run_times": {"this_calculation": ["Our DFT code, G₀W₀@HSE06 quasiparticle energies with their ground state (16 atoms, 8 k-points, 949 bands, 100 eV screening cutoff): 3.4 min on 4 vCPUs (Intel Xeon).", "Our DFT code, G₀W₀@HSE06 quasiparticle energies with their ground state (16 atoms, 16 k-points, 949 bands, 100 eV screening cutoff): 2.2 min on 16 vCPUs (Intel Xeon).", "Our DFT code, G₀W₀@r²SCAN quasiparticle energies with their ground state, 3 runs (16 atoms, 2 k-points): from 22 s (949 bands, 100 eV screening cutoff) to 1.8 min (1,911 bands, 165 eV screening cutoff) on 4 vCPUs (Intel Xeon), summing to 3.0 min.", "Our DFT code, G₀W₀@r²SCAN quasiparticle energies with their ground state (16 atoms, 2 k-points, 3,679 bands, 260 eV screening cutoff): 1.9 min on 16 vCPUs (Intel Xeon).", "Our DFT code, r²SCAN single point with band energies (16 atoms, 36 k-points, bands at 2 k-points): 20 s on 4 vCPUs (Intel Xeon)."]}}